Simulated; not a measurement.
{"material": "amorphous SiO₂/largely crystalline HfO₂ with an oxide layer of 75% B and 25% P", "family": "dipole layers between amorphous silica and largely crystalline hafnia", "design": {"dopant": "P", "codopant": "B", "share": 75}, "added_cations_1e14_per_cm2": {"B": 5.44, "P": 1.81}, "method": "Learned potentials made this structure. NEP89 quenched the two films, and PET-MAD relaxed them, and then, with every mass set to 25 u, melted the middle of the stack at 5000 K, held it at 3200 K for 4.5 ps, cooled it to 1400 K in 9 ps and then to 100 K, and relaxed it. r²SCAN at 500 eV (PAW, Γ point, dipole correction) then relaxed it for up to 12 steps, towards 0.12 eV/Å. Atoms tagged 0 stayed where the potentials put them, and those tagged 2 moved as one body. The undoped stacks' and crystalline oxides' values were calculated beforehand in the DFT code, with the same PAW files. A threshold shift is the vacuum step of a blank, which is the same stack with a layer of HfO₂, less this stack's. In trials with P alone, no chain of bonds joined the silica to the hafnia in 3 of 16 cells. The shift of such a cell is that of two separate faces with the oxide between them, and not of a bonded gate stack.", "check_against_measurements": "This method missed its check: for six elements, differences between mean shifts were 0.32 V off, where 0.25 was allowed and predicting no change gives 0.44. That supports a large change's direction, and not its size. The other quantities are unchecked. No measured shift was compared for B. No measured shift was compared for P.", "limits": "There is no silicon channel, gate metal or fixed charge, and the layer was put at the interface by hand. The potentials have no explicit long-range electrostatics. PET-MAD's energies favour large dipoles more than r²SCAN's do, so it probably exaggerates differences between layers. The slab's free faces can set its gap. The melt's height is fixed by an assumed volume for each oxide, which the added thickness mostly repeats.", "note": "This is one small glass. Its step scatters from glass to glass by 0.6 to 1.2 V, depending on the layer, so only the mean of many is a prediction. A state's shares are as the DFT code divides it among the atoms, and another division would give other shares.", "zero_of_the_shifts": "The blank only adds HfO₂ to HfO₂, which should shift nothing, yet its vacuum step lies 0.26 ± 0.05 V from that of the stack with no layer, for an unknown cause. So the zero of these shifts is unsure by about that much, and those from the blank were mostly more negative than the measured ones.", "threshold_shift_of_all_cells_V": {"mean": -0.31, "standard_error": 0.099, "cells": 124, "mean_from_the_stack_with_no_layer": -0.061}, "r2SCAN": {"vacuum_step_hafnia_less_silica_eV": -1.941, "slab_gap_eV": 4.083, "highest_filled_state_shares": {"Si": 0.02, "O": 0.95, "Hf": 0.02, "B": 0.01, "P": 0.0}, "lowest_empty_state_shares": {"Si": 0.0, "O": 0.4, "Hf": 0.6, "B": 0.0, "P": 0.0}, "threshold_shift_V": 0.109, "largest_force_left_eV_per_angstrom": 0.062, "dopants": {"B": {"effective_coordination_number": 2.93, "oxygen_bond_angstrom": 1.368, "share_of_its_oxygens_on_Si": 0.44, "share_of_its_oxygens_on_Hf": 0.44}, "P": {"effective_coordination_number": 3.89, "oxygen_bond_angstrom": 1.533, "share_of_its_oxygens_on_Si": 0.0, "share_of_its_oxygens_on_Hf": 0.71}}, "Si_O_Si_bridges": 42, "oxygens_on_one_Si": 12, "O_O_bonds": 0}, "structure_from_the_learned_potentials": {"cell_angstrom": [10.5, 10.5, 29.0], "elements": "Si O O O O Si O Si O O O O O O O O Si O O O O Si Si O Si Si Si Si O O O O O O O O O Si O O O Si Si O O O Si O Si Si Si Si O O Si O O O O O O O Si Si O O Si Si O Si O O Hf O O O Hf O O Hf O Hf Hf Hf O O O Hf Hf Hf O O O O O O O O O O O Hf O Hf Hf O O O Hf Hf O Hf O Hf O O O O O Hf Hf O O O O O Hf O O O O Hf Hf O Hf O O O O O O O Hf Hf O O B O O B O O O O B O O O O O P B B P B O", "tags": "1111100110011010000000000111011101111111110010011001101101101011000000012121111111212112121212121221222211211111112122222122211122122111222212221111111111111111111111", "positions_angstrom": [[2.702, 0.656, 10.831], [7.414, 3.852, 10.87], [4.165, 8.553, 14.008], [1.498, 8.162, 14.001], [2.626, 2.265, 10.556], [8.188, 0.898, 6.767], [1.486, 5.811, 5.118], [3.556, 3.363, 11.325], [9.326, 8.022, 13.193], [5.612, 6.841, 7.114], [10.018, 4.666, 8.377], [7.636, 1.35, 10.258], [7.194, 7.454, 16.433], [2.063, 1.444, 7.738], [8.835, 9.468, 10.21], [3.98, 1.221, 5.789], [5.26, 0.381, 6.36], [0.76, 6.857, 7.433], [5.217, 0.581, 7.961], [10.128, 4.132, 5.871], [8.543, 2.496, 7.094], [6.962, 6.324, 7.913], [1.515, 7.2, 6.027], [6.756, 0.891, 5.955], [4.861, 9.972, 9.069], [0.239, 7.255, 13.546], [8.719, 0.426, 9.518], [2.884, 7.992, 14.87], [9.312, 0.175, 5.793], [2.658, 4.609, 11.823], [7.564, 7.547, 11.196], [0.778, 6.525, 12.198], [3.102, 7.544, 6.241], [10.245, 0.864, 15.436], [4.757, 3.85, 10.339], [1.935, 0.568, 14.583], [6.195, 9.3, 9.749], [10.214, 3.033, 12.896], [1.654, 10.405, 9.879], [10.09, 1.296, 9.283], [6.4, 5.641, 9.3], [7.627, 2.377, 11.497], [1.259, 4.335, 5.831], [4.125, 8.691, 8.376], [1.392, 5.624, 9.798], [7.865, 5.227, 7.048], [2.407, 1.551, 6.108], [6.762, 8.912, 13.384], [7.758, 7.746, 12.815], [0.943, 5.465, 8.254], [9.067, 4.085, 7.126], [7.578, 8.466, 9.835], [10.415, 6.268, 14.798], [0.387, 9.993, 7.657], [5.366, 9.618, 13.877], [9.773, 3.639, 14.323], [1.448, 0.438, 5.412], [5.532, 10.433, 15.268], [6.46, 2.065, 12.552], [7.754, 7.709, 8.346], [8.99, 2.182, 12.296], [8.077, 10.421, 8.112], [6.089, 4.754, 10.619], [1.21, 5.22, 11.372], [0.643, 8.482, 5.474], [5.111, 9.277, 6.036], [0.287, 9.986, 6.034], [4.492, 8.036, 6.919], [2.027, 2.975, 5.374], [0.948, 0.635, 8.658], [1.867, 4.512, 7.334], [0.084, 4.118, 11.736], [8.572, 9.734, 22.344], [8.583, 7.946, 18.216], [4.691, 9.728, 23.83], [5.821, 4.607, 14.287], [10.272, 1.005, 19.717], [4.33, 0.56, 17.922], [8.857, 9.491, 16.223], [2.383, 6.551, 18.59], [6.085, 6.468, 19.176], [2.567, 9.763, 18.035], [0.738, 0.973, 23.44], [0.046, 4.664, 15.844], [7.457, 0.986, 22.06], [9.422, 4.861, 17.732], [8.779, 6.212, 20.118], [5.989, 0.98, 23.454], [7.58, 5.896, 17.94], [3.329, 6.218, 22.349], [3.65, 9.764, 20.204], [1.882, 9.72, 23.868], [0.872, 6.035, 19.852], [4.692, 6.222, 23.831], [1.121, 8.182, 18.55], [1.884, 6.218, 23.868], [0.59, 2.857, 19.652], [7.137, 6.234, 23.882], [1.887, 2.719, 23.867], [1.594, 5.556, 17.043], [4.742, 4.478, 21.866], [0.74, 7.971, 23.445], [4.738, 0.976, 21.868], [0.739, 4.471, 23.444], [3.217, 4.707, 16.049], [9.436, 0.856, 17.852], [4.695, 2.73, 23.823], [1.735, 3.646, 15.45], [5.871, 1.143, 16.705], [10.009, 7.925, 19.746], [3.64, 6.19, 20.265], [5.034, 0.784, 19.831], [3.85, 4.92, 17.989], [10.112, 4.516, 19.701], [9.984, 0.985, 21.857], [6.818, 4.104, 19.093], [9.989, 7.979, 21.861], [4.742, 7.97, 21.872], [9.942, 9.734, 23.815], [5.988, 4.48, 23.456], [8.575, 6.234, 22.349], [1.603, 0.651, 16.916], [7.46, 7.982, 22.064], [7.138, 2.732, 23.876], [7.134, 9.732, 23.873], [9.211, 9.705, 20.239], [4.86, 4.586, 19.685], [5.279, 3.103, 16.03], [2.211, 0.971, 22.052], [9.943, 6.229, 23.822], [8.485, 2.736, 20.06], [8.573, 2.735, 22.345], [3.328, 9.722, 22.351], [1.344, 0.055, 19.457], [5.104, 8.126, 19.855], [6.219, 9.702, 20.092], [9.986, 4.482, 21.86], [2.215, 7.969, 22.059], [7.459, 4.487, 22.065], [2.211, 4.47, 22.054], [4.178, 2.746, 20.124], [9.945, 2.73, 23.817], [5.99, 7.978, 23.458], [3.327, 2.722, 22.346], [3.272, 6.388, 15.088], [4.15, 2.518, 12.59], [6.096, 4.164, 15.574], [0.96, 2.022, 12.982], [7.852, 1.352, 16.023], [6.309, 5.484, 13.318], [6.623, 1.779, 18.769], [2.344, 0.23, 12.332], [4.95, 0.302, 12.861], [6.924, 4.802, 16.425], [7.331, 2.834, 19.293], [7.317, 6.356, 13.574], [4.134, 0.136, 10.325], [5.748, 5.447, 12.059], [2.652, 8.75, 16.254], [6.79, 9.738, 17.534], [9.093, 0.585, 16.412], [1.165, 0.707, 15.681], [5.187, 1.615, 12.671], [7.765, 8.698, 17.092], [1.716, 0.95, 13.297], [3.8, 8.01, 18.36]]}, "structure_after_r2SCAN": {"cell_angstrom": [10.5, 10.5, 29.0], "elements": "Si O O O O Si O Si O O O O O O O O Si O O O O Si Si O Si Si Si Si O O O O O O O O O Si O O O Si Si O O O Si O Si Si Si Si O O Si O O O O O O O Si Si O O Si Si O Si O O Hf O O O Hf O O Hf O Hf Hf Hf O O O Hf Hf Hf O O O O O O O O O O O Hf O Hf Hf O O O Hf Hf O Hf O Hf O O O O O Hf Hf O O O O O Hf O O O O Hf Hf O Hf O O O O O O O Hf Hf O O B O O B O O O O B O O O O O P B B P B O", "tags": "1111100110011010000000000111011101111111110010011001101101101011000000012121111111212112121212121221222211211111112122222122211122122111222212221111111111111111111111", "positions_angstrom": [[2.776, 0.754, 10.816], [7.69, 4.0, 10.781], [4.43, 8.91, 13.653], [1.727, 8.549, 13.877], [2.807, 2.359, 10.534], [8.188, 0.898, 6.767], [1.486, 5.811, 5.118], [3.765, 3.437, 11.287], [9.59, 8.074, 13.012], [5.612, 6.841, 7.114], [10.018, 4.666, 8.377], [7.749, 1.417, 10.378], [7.982, 7.57, 16.123], [2.063, 1.444, 7.738], [8.849, 9.504, 10.196], [3.98, 1.221, 5.789], [5.26, 0.381, 6.36], [0.76, 6.857, 7.433], [5.217, 0.581, 7.961], [10.128, 4.132, 5.871], [8.543, 2.496, 7.094], [6.962, 6.324, 7.913], [1.515, 7.2, 6.027], [6.756, 0.891, 5.955], [4.861, 9.972, 9.069], [0.58, 7.502, 13.403], [8.724, 0.465, 9.518], [3.201, 8.409, 14.605], [9.312, 0.175, 5.793], [2.925, 4.745, 11.71], [7.706, 7.504, 11.108], [1.232, 6.783, 12.103], [3.102, 7.544, 6.241], [10.972, 1.052, 15.303], [5.018, 3.813, 10.329], [2.667, 1.151, 14.556], [6.209, 9.303, 9.754], [10.519, 3.214, 12.907], [1.629, 10.529, 9.96], [10.084, 1.328, 9.227], [6.421, 5.706, 9.314], [7.901, 2.565, 11.508], [1.259, 4.335, 5.831], [4.125, 8.691, 8.376], [1.487, 5.678, 9.745], [7.865, 5.227, 7.048], [2.407, 1.551, 6.108], [7.08, 9.03, 13.186], [8.015, 7.799, 12.687], [0.943, 5.465, 8.254], [9.067, 4.085, 7.126], [7.609, 8.486, 9.8], [10.852, 6.493, 14.653], [0.387, 9.993, 7.657], [5.73, 9.85, 13.585], [10.164, 3.759, 14.377], [1.448, 0.438, 5.412], [5.968, 10.638, 14.973], [6.73, 2.5, 12.626], [7.754, 7.709, 8.346], [9.288, 2.386, 12.271], [8.077, 10.421, 8.112], [6.282, 4.795, 10.628], [1.479, 5.396, 11.339], [0.643, 8.482, 5.474], [5.111, 9.277, 6.036], [0.287, 9.986, 6.034], [4.492, 8.036, 6.919], [2.027, 2.975, 5.374], [0.948, 0.635, 8.658], [1.867, 4.512, 7.334], [0.321, 4.39, 11.829], [9.338, 9.969, 22.061], [9.273, 8.144, 17.969], [5.457, 9.962, 23.547], [5.889, 4.977, 14.458], [10.973, 1.224, 19.442], [5.03, 0.736, 17.686], [9.598, 9.628, 15.96], [3.07, 6.782, 18.308], [6.779, 6.692, 18.886], [3.223, 10.027, 17.839], [1.503, 1.208, 23.158], [0.664, 4.898, 15.658], [8.222, 1.22, 21.778], [10.093, 5.041, 17.522], [9.518, 6.439, 19.856], [6.754, 1.215, 23.171], [8.278, 6.073, 17.698], [4.095, 6.453, 22.067], [4.366, 9.993, 19.932], [2.648, 9.955, 23.585], [1.606, 6.269, 19.611], [5.457, 6.457, 23.548], [1.8, 8.383, 18.241], [2.649, 6.453, 23.586], [1.317, 3.062, 19.365], [7.902, 6.469, 23.599], [2.652, 2.954, 23.584], [2.218, 5.748, 16.844], [5.507, 4.713, 21.583], [1.505, 8.206, 23.162], [5.503, 1.21, 21.586], [1.504, 4.706, 23.161], [3.83, 5.107, 15.641], [10.031, 0.991, 17.635], [5.46, 2.965, 23.54], [2.366, 4.053, 15.012], [6.558, 1.214, 16.424], [10.724, 8.18, 19.477], [4.359, 6.426, 19.962], [5.772, 1.021, 19.553], [4.576, 5.192, 17.609], [10.869, 4.741, 19.446], [10.75, 1.22, 21.574], [7.505, 4.312, 18.854], [10.754, 8.214, 21.578], [5.507, 8.205, 21.589], [10.707, 9.969, 23.532], [6.754, 4.715, 23.173], [9.34, 6.469, 22.067], [2.266, 1.097, 16.906], [8.225, 8.217, 21.781], [7.903, 2.966, 23.593], [7.9, 9.967, 23.59], [9.874, 9.931, 19.981], [5.53, 4.816, 19.34], [6.067, 3.122, 15.883], [2.976, 1.205, 21.77], [10.708, 6.464, 23.54], [9.216, 2.975, 19.788], [9.338, 2.97, 22.062], [4.093, 9.956, 22.068], [1.969, 0.126, 19.33], [5.789, 8.356, 19.539], [6.923, 9.911, 19.759], [10.752, 4.717, 21.577], [2.981, 8.204, 21.777], [8.225, 4.722, 21.782], [2.977, 4.705, 21.772], [4.872, 2.986, 19.839], [10.71, 2.965, 23.534], [6.756, 8.213, 23.176], [4.093, 2.957, 22.063], [3.6, 6.825, 14.816], [4.375, 2.664, 12.59], [6.618, 4.319, 15.536], [1.293, 2.243, 12.924], [8.524, 1.42, 15.703], [6.456, 5.651, 13.322], [7.363, 1.976, 18.53], [2.596, 0.395, 12.362], [5.453, 0.539, 12.531], [7.578, 4.959, 16.208], [8.049, 3.05, 19.034], [7.524, 6.456, 13.5], [4.137, 0.125, 10.299], [5.904, 5.443, 12.092], [3.129, 9.204, 15.985], [7.458, 9.835, 17.172], [9.767, 0.723, 16.181], [1.879, 1.105, 15.645], [5.512, 1.883, 12.602], [8.493, 8.825, 16.792], [2.167, 1.284, 13.291], [4.465, 8.263, 18.034]]}, "run_times": ["melt and quench of 2 cells with the learned potential PET-MAD, 64 runs (166 atoms): 1,981 to 5,864 s each on 4 vCPUs (AMD EPYC, Intel Xeon).", "r²SCAN relaxation, 127 runs (166 atoms): 99 to 917 s each on 16 vCPUs (AMD EPYC, Intel Xeon).", "HSE06 single point, 4 runs (166 atoms): 399 to 1,049 s each on 16 vCPUs (AMD EPYC, Intel Xeon)."]}